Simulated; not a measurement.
{"formula": "Pd4Cu3Zn", "space_group": "I4/mmm", "property": "plasma frequency and Fermi velocity", "method": {"name": "r²SCAN", "program": "The DFT code and BoltzTraP2 26.3.1", "known_error": "In our tests on 28 metals, its plasma frequencies missed the measured ones by 13% in the median and were mostly too high, most of all in the magnets Fe and FeSn, at 1.7 and 2.6 times the measured."}, "notes": ["BoltzTraP2 interpolated the bands from 3053 irreducible k-points. The sums over the Fermi surface are at 300 K, without spin–orbit coupling. The plasma frequency is Drude's, unscreened. All electrons are taken to have one mean free path λ, which isn't calculated. Correlations that make electrons heavier are left out."], "structure": {"cell": {"a": 4.228, "c": 11.958}, "sites": [["Pd", "8g", 0, 0.5, 0.1251], ["Cu", "2a", 0, 0, 0], ["Cu", "4e", 0, 0, 0.2486], ["Zn", "2b", 0, 0, 0.5]], "relaxed_in": "r²SCAN", "starting_structure": "a calculated one from the Alexandria database"}, "values": {"plasma_frequency_eV": 5.68, "rms_fermi_velocity_1e5_m_per_s": 8.58, "resistivity_times_mean_free_path_1e-16_ohm_m2": 13.4, "lowest_plasma_frequency_eV": 5.63, "highest_plasma_frequency_eV": 5.79, "resistivity_times_mean_free_path_along_best_axis_1e-16_ohm_m2": 12.8, "resistivity_times_mean_free_path_along_worst_axis_1e-16_ohm_m2": 13.6}, "ground_state": {"method": "r²SCAN", "program": "dft", "energy_above_hull_meV_per_atom": 0, "magnetic_order": "none"}, "notes_on_the_results": {"notes": ["The plasma frequency is 5.63 eV in the ab plane and 5.79 along c, with a root mean square of 5.68. On their own k-mesh, these sums have 0.22 states per eV and atom at the Fermi level.", "The resistivity times λ is 13.6 × 10⁻¹⁶ Ω m² in the ab plane and 12.8 along c, with a harmonic mean of 13.4."]}, "run_times": {"this_property": ["r²SCAN single point with band energies, 2 runs (8 atoms, 400 k-points): 15 s (bands at 87 k-points) and 27 s (bands at 180 k-points) on 4 vCPUs (AMD EPYC).", "r²SCAN single point with band energies, 10 runs (8 atoms, 400 k-points): from 11 s (bands at 592 k-points) to 17 s (bands at 1,018 k-points) on 16 vCPUs (AMD EPYC), summing to 2.4 min.", "BoltzTraP2, band interpolation and Boltzmann transport, 5 runs (8 atoms, 5 bands): from 14 s (525 irreducible k-points) to 1.8 min (3,053 irreducible k-points) on 4 vCPUs (AMD EPYC), summing to 3.0 min.", "Together these used 54 vCPU-minutes."]}}